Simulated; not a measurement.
{"formula": "Cu4HfTe4", "space_group": "I-42m", "property": "surface energy and band edges", "of": {"face": "(1 0 1)", "terminations": ["half a plane of Cu, with Te at 0.58 Å beneath it as cut", "half a plane of Cu, with Te at 0.58 Å beneath it as cut"]}, "method": {"name": "r²SCAN+rVV10 on a slab, with HSE06 for the band edges that are marked so", "program": "dft", "known_error": "In our tests on ten faces, ionisation energies were on average 0.4 eV off in HSE06 and 0.8 in r²SCAN, and up to 1.1 and 1.7 too low (MgO), and seven faces' affinities 0.3 and 0.4 eV off on average, and up to 0.9 and 1.2; the surface energy is untested."}, "notes": ["The cut leaves half of one plane on each side, and a face that ends in a whole plane can have very different values.", "The slab's two sides end in the same planes, but their atoms may lie differently, so its energy and stress are their means, and any pair of numbers has one for each.", "The slab is bare and stoichiometric. A learned potential (PET-OMat) chose its cut and starting positions, from which r²SCAN+rVV10 relaxed it, with its middle held. A reconstruction may have been missed.", "The values leave out spin–orbit coupling.", "The remaining notes are on the crystal's structure and ground state.", "r²SCAN+rVV10 puts Cu's and Ag's filled d levels too high, so such a compound's gap is typically 0.6 to 1.1 eV too narrow, and can close."], "caution": "Some of these results are doubtful; see the notes after them.", "values": {"mean_surface_energy_J_per_m2": 0.58, "ionisation_energy_eV": [4.67, 4.66], "electron_affinity_eV": [3.31, 3.3], "ionisation_energy_hse06_eV": [5.08, 5.07], "electron_affinity_hse06_eV": [3.07, 3.05], "mean_tensile_surface_stress_averaged_over_directions_N_per_m": -0.3, "outer_atoms_move_out_from_slab_middle_A": [{"Cu": -0.37}, {"Cu": -0.35}]}, "structure": {"cell": {"a": 5.973, "c": 12.214}, "sites": [["Cu", "4c", 0, 0.5, 0], ["Cu", "4e", 0, 0, 0.2327], ["Hf", "2a", 0, 0, 0], ["Te", "8i", 0.2357, 0.2357, 0.3721]], "relaxed_in": "r²SCAN+rVV10", "starting_structure": "a calculated one from the Alexandria database", "slab": {"atoms": 72, "thickness_A": 21.5, "surface_cell": {"a": 7.43, "b": 11.25, "gamma": 103.5}}}, "ground_state": {"method": "r²SCAN+rVV10", "program": "dft", "energy_above_hull_meV_per_atom": 54, "magnetic_order": "none"}, "notes_on_the_results": {"notes": ["The cut breaks 9.9 Cu–Te (2.62 to 2.63 Å) bonds per nm², besides 2.5 Cu–Hf (2.99 Å) contacts, for the two new faces together.", "Another cut of this face gives 0.59 J/m².", "Another cut of this face, which the learned potential puts about as low or lower, wasn't calculated to the end or failed a check."]}, "run_times": {"this_property": ["The learned potential PET-OMat, first guess at the structure, which DFT may not use (9 atoms): 8 s on 4 vCPUs (Intel Xeon).", "The learned potential PET-OMat, screening and relaxations of candidate slabs, 3 runs (at most 128 atoms): from 32 s (1 face) to 5.7 min (12 faces) on 16 vCPUs (AMD EPYC), summing to 7.4 min.", "r²SCAN+rVV10 relaxation in a fixed cell, 2 runs (27 atoms, cell with vacuum): 37 s (9 k-points, 4 steps) and 97 s (6 k-points, 6 steps) on 4 vCPUs (AMD EPYC).", "r²SCAN+rVV10 relaxation in a fixed cell, 5 runs (cell with vacuum): from 15 s (36 atoms, 9 k-points, 2 steps) to 3.2 min (72 atoms, 6 k-points, 4 steps) on 16 vCPUs (Intel Xeon), summing to 9.4 min.", "r²SCAN+rVV10 relaxation in a fixed cell (54 atoms, 6 k-points, cell with vacuum, 5 steps): 6 s on one H100 GPU.", "r²SCAN+rVV10 single point, 11 runs: from 9 s (9 atoms, 4×4×4 k-mesh) to 3.5 min (9 atoms, 1,040 k-points) on 4 vCPUs (Intel Xeon), summing to 10 min.", "r²SCAN+rVV10 single point, 11 runs (cell with vacuum): from 26 s (54 atoms, 3 k-points) to 4.2 min (36 atoms, 80 k-points) on 16 vCPUs, summing to 18 min.", "r²SCAN+rVV10 single point (54 atoms, 6 k-points, cell with vacuum): 4 s on one H100 GPU.", "r²SCAN+rVV10 single point with band energies, 4 runs (cell with vacuum): from 65 s (36 atoms, 16 k-points, bands at 17 k-points) to 6.2 min (72 atoms, 6 k-points, bands at 17 k-points) on 16 vCPUs (Intel Xeon), summing to 16 min.", "r²SCAN+rVV10 single point with band energies, 2 runs (9 atoms, bands at 1 k-point): 9 s (32 k-points) and 11 s (75 k-points) on 4 vCPUs (Intel Xeon).", "HSE06 single point with band energies (9 atoms, 75 k-points, bands at 5 k-points): 54 s on 16 vCPUs (Intel Xeon).", "HSE06 single point, 4 runs (cell with vacuum): from 83 s (27 atoms, 9 k-points) to 6.6 min (54 atoms, 3 k-points) on 16 vCPUs (Intel Xeon), summing to 15 min.", "Together these used 19 vCPU-hours and 10 s of an H100.", "These runs were for 5 cuts of its faces together."]}}